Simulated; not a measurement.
{"formula": "Mg2SiO4", "space_group": "Imma", "property": "Seebeck coefficient against doping and temperature", "of": {"carriers": "electrons"}, "method": {"name": "Boltzmann equation at a constant relaxation time, on r²SCAN's bands with spin–orbit coupling", "program": "The DFT code and BoltzTraP2 26.3.1"}, "notes": ["BoltzTraP2 interpolated the bands from 117 k-points that symmetry leaves distinct, and misses further points near the edges by about 1 meV.", "Each mass is that of one parabolic band with as many electrons and the same conductivity or Seebeck coefficient.", "The values without an axis are for grains of all orientations side by side.", "While one sign of carrier conducts, the coefficient depends on how the relaxation time changes with energy, and not on its length. The second set of values has scattering in proportion to the density of states, which in doped crystals missed measurements by more, nearly always falling short, and sometimes had the wrong sign.", "The highest power factor is sought among the dopings of 10¹⁷ to 10²¹ per cm³ that give the coefficient the carriers' own sign, and leave the Fermi level within 0.5 eV of the gap.", "Doping only moves the Fermi level in the static crystal's bands, which is crude at 10²¹ per cm³. Phonon drag and polarons are left out, and whether the crystal can be so doped or so heated isn't calculated.", "The remaining notes are on the crystal's structure and ground state.", "The measured crystal that matches it was made under high pressure, and may be only metastable at normal pressure.", "A real form can lie above another if it is made at high pressure or temperature. DFT can also misrank two forms, as r²SCAN puts rutile above anatase, and hcp Co above bcc.", "The gap in r²SCAN is typically 20 to 30% too narrow, by our tests."], "caution": "Some of these results are doubtful; see the notes after them.", "structure": {"cell": {"a": 5.7, "b": 11.439, "c": 8.248}, "sites": [["Mg", "4a", 0, 0, 0], ["Mg", "4e", 0, 0.25, 0.0289], ["Mg", "8g", 0.25, 0.6275, 0.25], ["Si", "8h", 0, 0.1198, 0.3831], ["O", "4e", 0, 0.25, 0.2828], ["O", "4e", 0, 0.25, 0.7826], ["O", "8h", 0, 0.0098, 0.2553], ["O", "16j", 0.239, 0.1227, 0.4926]], "relaxed_in": "r²SCAN", "starting_structure": "a measured one from the Crystallography Open Database"}, "values": {"net_doping_per_cm3": [1e+18, 1e+19, 1e+20, 1e+21], "seebeck_coefficient_microvolt_per_K": {"300 K": [-378, -190, -57, null], "600 K": [-468, -273, -106, null], "900 K": [-521, -325, -145, null]}, "seebeck_coefficient_with_scattering_by_density_of_states_microvolt_per_K": {"300 K": [-329, -149, -36, null], "600 K": [-420, -228, -72, null], "900 K": [-472, -276, -104, null]}, "seebeck_coefficient_by_axis_microvolt_per_K": {"a": {"300 K": [-378, -190, -57, null], "600 K": [-468, -273, -106, null], "900 K": [-521, -325, -145, null]}, "b": {"300 K": [-378, -190, -57, null], "600 K": [-468, -274, -106, null], "900 K": [-522, -325, -146, null]}, "c": {"300 K": [-378, -190, -57, null], "600 K": [-468, -273, -106, null], "900 K": [-521, -325, -145, null]}}, "conductivity_over_relaxation_time_1e18_per_ohm_m_s": {"300 K": [0.068, 0.68, 6.5, null], "600 K": [0.066, 0.66, 6.4, null], "900 K": [0.065, 0.65, 6.3, null]}, "conductivity_over_relaxation_time_by_axis_1e18_per_ohm_m_s": {"a": {"300 K": [0.065, 0.65, 6.2, null], "600 K": [0.064, 0.64, 6.1, null], "900 K": [0.062, 0.62, 6.0, null]}, "b": {"300 K": [0.072, 0.72, 6.9, null], "600 K": [0.071, 0.7, 6.8, null], "900 K": [0.069, 0.69, 6.7, null]}, "c": {"300 K": [0.067, 0.66, 6.3, null], "600 K": [0.065, 0.65, 6.2, null], "900 K": [0.063, 0.63, 6.1, null]}}, "fermi_level_above_the_conduction_band_bottom_eV": {"300 K": [-0.05, 0.02, 0.18, null], "600 K": [-0.15, -0.02, 0.17, null], "900 K": [-0.28, -0.09, 0.15, null]}, "conductivity_mass_in_electron_masses": {"300 K": [0.41, 0.42, 0.44, null], "600 K": [0.42, 0.43, 0.44, null], "900 K": [0.43, 0.44, 0.45, null]}, "seebeck_mass_in_electron_masses": {"300 K": [0.41, 0.41, 0.41, null], "600 K": [0.41, 0.41, 0.42, null], "900 K": [0.41, 0.41, 0.42, null]}, "highest_power_factor_over_relaxation_time_1e10_W_per_m_K2_s": {"300 K": 2.7, "600 K": 7.4, "900 K": 13}, "doping_at_that_power_factor_per_cm3": {"300 K": 2e+19, "600 K": 7e+19, "900 K": 1e+20}, "seebeck_coefficient_at_that_power_factor_microvolt_per_K": {"300 K": -130, "600 K": -132, "900 K": -135}, "gap_of_these_bands_eV": 5.59}, "ground_state": {"method": "r²SCAN", "program": "dft", "energy_above_hull_meV_per_atom": 38, "magnetic_order": "none"}, "notes_on_the_results": {"notes": ["The bands have a gap of 5.59 eV, against a gap of 5.59 eV without spin–orbit coupling.", "Within 0.3 eV of their bottom, the conduction bands have minima at Γ (one valley).", "A null Seebeck coefficient at one doping is where the Fermi level would lie over 0.5 eV beyond the gap, which wasn't calculated.", "The remaining notes are on the crystal's structure and ground state.", "The crystal lies 38 meV per atom above another structure of this formula, a measured one (COD 9014297) in space group Pnma."], "on_the_method": {"known_error": "In our only tests with gaps over 1 eV in r²SCAN, on three oxides and TiCoSb, whose gaps reach 2.2 eV, it fell short of all 14 measured coefficients, typically by a third."}}, "run_times": {"this_property": ["r²SCAN+SOC single point with band energies, 3 runs (28 atoms, 32 k-points): from 16 s (bands at 34 k-points) to 43 s (bands at 94 k-points) on 16 vCPUs (AMD EPYC), summing to 78 s.", "BoltzTraP2, band interpolation and Boltzmann transport (28 atoms, 14 bands, 117 irreducible k-points): 6 s on 4 vCPUs (Intel Xeon).", "BoltzTraP2, band interpolation and search for valleys (28 atoms, 14 bands, 117 irreducible k-points): 2 s on 4 vCPUs (Intel Xeon).", "Together these used 21 vCPU-minutes."]}}